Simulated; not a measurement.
{"material": "amorphous Sb₅Se₄₈Te₄₇", "nominal_atomic_percent": {"Sb": 5.0, "Se": 48.0, "Te": 47.0}, "how_its_cells_were_made": "A learned potential (a NEP) cooled 6 melts of about 99 atoms (starting temperature 1200 K) at 0.7 K/ps, under 0.3 GPa, and another, PET-MAD, annealed them. VASP, in r²SCAN+rVV10 without spin, then relaxed each glass's atoms and volume at 0 K. The melts were cooled under a load, which was chosen to bring six trial glasses near their measured densities. So fast a quench leaves more disorder than a real glass has, and the composition may really crystallise or unmix.", "cell": "Number 1 of 6. One cell's values scatter about the glass's.", "atoms_in_the_cell": {"Sb": 4, "Se": 47, "Te": 46}, "structure": {"method": "A learned potential's quench, last relaxed in r²SCAN+rVV10 by our DFT code.", "cubic_cell_side_angstrom": 14.696, "positions_angstrom": {"Sb": [[14.02, 2.98, 4.34], [10.92, 1.59, 6.39], [0.15, 6.82, 14.67], [10.14, 10.76, 6.25]], "Se": [[14.65, 7.84, 2.71], [11.38, 11.3, 9.97], [6.41, 8.74, 12.47], [8.75, 9.01, 4.85], [2.67, 1.18, 5.71], [9.99, 14.26, 8.05], [2.32, 10.2, 4.78], [8.41, 2.92, 3.11], [0.29, 12.68, 13.87], [2.1, 3.97, 13.06], [2.75, 13.68, 8.76], [5.72, 9.09, 3.42], [13.42, 2.61, 0.14], [5.11, 5.06, 12.56], [10.75, 2.57, 2.8], [13.74, 9.11, 14.0], [1.39, 4.41, 2.02], [6.76, 12.83, 3.59], [13.34, 9.18, 6.02], [12.55, 1.1, 11.57], [6.84, 6.59, 1.15], [14.53, 11.16, 8.51], [3.6, 14.42, 13.29], [9.0, 10.35, 13.71], [2.43, 1.24, 8.07], [3.27, 10.15, 10.01], [2.53, 13.09, 2.28], [8.48, 2.68, 6.57], [7.39, 13.48, 13.69], [7.95, 11.85, 9.98], [1.33, 0.43, 2.67], [11.7, 13.77, 12.81], [5.27, 7.43, 5.96], [2.66, 7.93, 12.96], [9.38, 8.35, 10.13], [2.25, 5.13, 10.02], [14.04, 1.19, 6.18], [11.56, 3.93, 4.76], [3.63, 7.02, 7.62], [4.64, 2.51, 1.0], [11.96, 2.62, 8.55], [12.93, 7.25, 10.76], [14.48, 5.97, 12.04], [6.43, 2.21, 11.97], [0.46, 4.89, 5.78], [12.82, 11.93, 11.72], [4.87, 12.45, 4.9]], "Te": [[2.42, 12.2, 12.51], [5.13, 1.37, 5.08], [1.63, 6.17, 3.78], [7.83, 0.58, 0.8], [13.58, 14.53, 2.4], [4.67, 8.05, 9.78], [8.05, 2.74, 9.09], [7.83, 6.3, 9.95], [8.75, 13.27, 5.98], [11.85, 11.08, 3.77], [12.29, 7.3, 4.58], [3.85, 4.67, 0.28], [9.21, 3.44, 13.62], [6.75, 5.34, 6.04], [0.29, 0.83, 11.51], [10.15, 12.77, 2.31], [10.1, 8.02, 13.33], [4.56, 9.26, 14.08], [0.08, 4.04, 9.08], [10.87, 7.85, 1.4], [0.3, 10.75, 0.86], [12.39, 12.85, 8.18], [12.33, 5.53, 0.79], [0.99, 1.91, 14.16], [10.46, 1.17, 0.13], [5.42, 3.89, 4.02], [4.33, 4.2, 8.81], [5.34, 11.06, 7.05], [7.32, 6.25, 13.1], [3.26, 9.13, 2.61], [1.21, 9.47, 11.46], [1.3, 12.51, 7.0], [8.0, 9.82, 8.44], [8.85, 5.5, 2.18], [11.28, 4.89, 12.67], [10.26, 4.43, 9.44], [1.16, 8.51, 6.32], [13.12, 13.47, 4.95], [11.03, 11.58, 14.66], [7.88, 0.14, 11.53], [4.56, 13.63, 0.82], [4.62, 1.75, 10.12], [5.71, 12.91, 9.06], [13.68, 6.45, 8.39], [7.1, 10.68, 2.05], [10.0, 7.23, 6.19]]}}, "density": {"method": "The volume that VASP's r²SCAN+rVV10 gave after the learned potential's quench.", "known_error": "It was about 4% under the measured density in 32 chalcogenide glasses and films.", "g_per_cm3": 5.27}, "thermal_conductivity": {"method": "Calculated by the harmonic theory of Allen and Feldman, in r²SCAN+rVV10 without spin, by our plane-wave PAW DFT code. That relaxed the cell's atoms again at its volume, to 0.003 eV/Å, and found its force constants by perturbation theory, at 300 eV and Γ. They were interpolated to 4×4×4 wavevectors, with the long-ranged forces of the Born charges. A mode's diffusivity sums its couplings to the others by the heat flux, and we gave that sum's delta function a Gaussian's standard deviation of 0.3 meV, which is four spacings of the lower half of the modes. The modes have Bose–Einstein statistics, and the structure is frozen at every temperature. Anharmonicity, the long free paths of sound waves, any electrons' heat and a film's interfaces are left out.", "known_error": "It usually reads low, and it failed its check on changes. For about 35 chalcogenide glasses and films at room temperature, it gave a median of about 0.75 of the measured value, and 0.6 to 1.15 for eight in ten. Most bulk selenides read about 0.7, as did Ge₂Sb₂Te₅, the best-measured film, while one laboratory's films and two Te-rich glasses mostly read high. It followed the changes among bulk Ge–Ga–Se glasses, but among like tellurides it did worse than assuming none. Other temperatures are unchecked, and many such glasses soften or crystallise below 600 K.", "at_300_k_w_per_m_k": 0.147, "along_x_y_and_z_at_300_k_w_per_m_k": [0.162, 0.141, 0.138], "by_temperature_w_per_m_k": {"100 K": 0.138, "150 K": 0.143, "200 K": 0.145, "250 K": 0.146, "300 K": 0.147, "400 K": 0.147, "500 K": 0.148, "600 K": 0.148}}, "dielectric_response": {"method": "Perturbation theory in r²SCAN+rVV10 by our DFT code, on one shifted k-point, with the ions' part from the harmonic modes at Γ. One soft mode can dominate that part in a cell.", "known_error": "These weren't checked against measurements, and defect levels in a quenched cell's gap can inflate them. In 99 chalcogenide cells the electronic constant was a median 6% above that of a method in VASP, and the static one 9%. In this cell, the program warned that the k-points may be too few for this response.", "electronic_dielectric_constant": 15.0, "static_dielectric_constant": 27.7, "mean_born_charges_e": {"Sb": 3.77, "Se": -1.1, "Te": 0.8}}, "run_times": ["r²SCAN+rVV10 relaxation, perturbation theory with a field and Allen–Feldman sums in our DFT code (97 atoms): 1,112 s on 16 vCPUs (AMD EPYC)."]}